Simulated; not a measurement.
{"formula": "Y3GeTe2", "space_group": "C2/m", "property": "relaxed structure and formation energy", "method": {"name": "r²SCAN+rVV10", "program": "dft"}, "notes": ["A learned potential took the relaxation's first steps, and DFT finished it. No distortion of lower symmetry was looked for, except any that an order of spins or orbitals brings, so the crystal may be unstable against one.", "The values with spin–orbit coupling rest on a further run, with no atom moved. All the others leave it out.", "The hull is built from a list of measured and predicted phases of these elements, in the same method. Most of those were relaxed by a learned potential and then loosely by DFT, which in a few left the potential's cell as it was.", "In our tests the cohesive energies of 22 transition metals missed by 0.4 eV per atom on average, and a compound carries its elements' errors in proportion.", "The states at the Fermi level are averaged over about 0.1 eV.", "A label such as Y1 counts that element's sites, in the structure's order.", "The formation energy is relative to hcp Y (ferromagnetic in r²SCAN+rVV10, unlike the real metal; the moments lower that metal by about 40 meV per Y atom), diamond Ge and trigonal Te."], "structure": {"cell": {"a": 7.407, "b": 12.821, "c": 7.472, "beta": 109.29}, "sites": [["Y", "4i", 0.2793, 0, 0.7772], ["Y", "8j", 0.247, 0.3234, 0.7724], ["Ge", "4g", 0, 0.3322, 0], ["Te", "2a", 0, 0, 0], ["Te", "2d", 0, 0.5, 0.5], ["Te", "4h", 0, 0.16, 0.5]], "relaxed_in": "r²SCAN+rVV10", "before_relaxation": {"source": "a guess, made by putting other elements into another crystal's structure, and relaxing or resizing it with learned potentials", "space_group": "C2/m", "cell": {"a": 7.443, "b": 12.876, "c": 7.529, "beta": 109.21}, "sites": [["Y", "4i", 0.2816, 0, 0.7805], ["Y", "8j", 0.2471, 0.3226, 0.7753], ["Ge", "4g", 0, 0.3322, 0], ["Te", "2a", 0, 0, 0], ["Te", "2d", 0, 0.5, 0.5], ["Te", "4h", 0, 0.1596, 0.5]]}}, "values": {"formation_energy_eV_per_atom": -1.526, "energy_above_hull_meV_per_atom": 0, "cohesive_energy_eV_per_atom": 5.21, "band_gap_eV": 0.0, "states_at_fermi_level_per_eV_per_atom": 0.33, "unenhanced_sommerfeld_coefficient_mJ_per_K2_per_mol_of_atoms": 0.78, "density_g_per_cm3": 5.9, "volume_Å3_per_atom": 27.91, "magnetic_order": "none", "formation_energy_with_spin_orbit_eV_per_atom": -1.521, "band_gap_with_spin_orbit_eV": 0.0, "states_at_fermi_level_with_spin_orbit_per_eV_per_atom": 0.33, "dimensions_of_bonding": 3, "is_polar": false, "nearest_neighbours_Å": {"Y–Ge": 2.88, "Y–Te": 3.03}, "neighbours": {"Y1": "2 Ge at 2.88 Å and 4 Te (1 at 3.03, 1 at 3.05 and 2 at 3.15 Å)", "Y2": "2 Ge at 2.88 Å and 4 Te (2 at 3.07, 1 at 3.19 and 1 at 3.20 Å)", "Ge": "6 Y at 2.88 Å [octahedron, angles 83 to 92°]", "Te1": "6 Y (2 at 3.05 and 4 at 3.07 Å) [TeY₆ octahedron, angles 84 to 96°]", "Te2": "6 Y (2 at 3.03 and 4 at 3.19 Å) [TeY₆ octahedron, angles 84 to 96°]", "Te3": "6 Y (2 at 3.07, 2 at 3.15 and 2 at 3.20 Å) [TeY₆ octahedron, angles 83 to 99°]"}, "shortest_distances_of_other_pairs_Å": {"Y–Y": 3.82}, "lowest_mixture_of_other_formulas": [{"formula": "Y8Ge3Te5", "space_group": "R-3m", "share_of_atoms": 0.667, "formation_energy_eV_per_atom": -1.502, "structure_is_by_analogy": true}, {"formula": "Y4GeTe3", "space_group": "Cmmm", "share_of_atoms": 0.333, "formation_energy_eV_per_atom": -1.54, "structure_is_from": "Alexandria"}], "energy_above_that_mixture_meV_per_atom": -12}, "notes_on_the_results": {"notes": ["Through its 4 Te, each Y shares edges with 5 Y, and corners with 10 Y (Y–Te–Y 83 to 180°). That count leaves out Ge.", "Learned potentials relaxed some other structures of this formula and put them higher, and DFT didn't calculate them, so one may still be lower. The nearest are in space groups C2/c and P-3m1, and are estimated to lie about 20 and 50 meV per atom higher.", "The relaxed crystal is itself among the listed phases, one built by analogy with a form of Ce₃GeTe₂.", "No lower state came from starting with parallel spins."], "on_the_method": {"known_error": "On compounds with a large volume per atom in our tests, it missed measured formation enthalpies by 0.06 eV per atom and volumes by 1.7% on average. Its competing phases and elements may have used any of our builds. Put on one zero, their energies agreed within 0.13 meV per atom in nine of ten, but about one magnetic run in fifty ended in another state."}}, "run_times": {"relaxation_and_ground_state": ["The learned potential PET-MAD, first guess at the structure, which DFT may not use (12 atoms): 13 s on 4 vCPUs (AMD EPYC).", "r²SCAN+rVV10 single point (12 atoms, 3×3×3 k-mesh, spin-polarised): 30 s on 4 vCPUs (AMD EPYC).", "r²SCAN+rVV10 single point, 4 runs (12 atoms): from 5 s (96 k-points, light settings) to 15 s (96 k-points, spin-polarised, light settings) on 16 vCPUs (AMD EPYC), summing to 47 s.", "r²SCAN+rVV10 relaxation (12 atoms, 5×5×5 k-mesh, 5 steps): 18 s on 16 vCPUs (AMD EPYC).", "r²SCAN+rVV10 single point with band energies (12 atoms, 135 k-points, bands at 211 k-points): 18 s on 16 vCPUs (AMD EPYC).", "r²SCAN+rVV10 single point with density of states (12 atoms, 63 k-points, 504-point k-mesh for the density of states): 16 s on 16 vCPUs (AMD EPYC).", "r²SCAN+rVV10+SOC single point with density of states (12 atoms, 63 k-points, 504-point k-mesh for the density of states): 59 s on 16 vCPUs (AMD EPYC).", "Together these used 45 vCPU-minutes."]}}